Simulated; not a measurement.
{"formula": "Sc4PdPtCu2", "space_group": "R-3m", "property": "plasma frequency and Fermi velocity", "method": {"name": "r²SCAN", "program": "The DFT code and BoltzTraP2 26.3.1", "known_error": "In our tests on 28 metals, its plasma frequencies missed the measured ones by 13% in the median and were mostly too high, most of all in the magnets Fe and FeSn, at 1.7 and 2.6 times the measured."}, "notes": ["BoltzTraP2 interpolated the bands from 1030 irreducible k-points. The sums over the Fermi surface are at 300 K, without spin–orbit coupling. The plasma frequency is Drude's, unscreened. All electrons are taken to have one mean free path λ, which isn't calculated. Correlations that make electrons heavier are left out."], "values": {"plasma_frequency_eV": 5.15, "rms_fermi_velocity_1e5_m_per_s": 5.2, "resistivity_times_mean_free_path_1e-16_ohm_m2": 9.99, "lowest_plasma_frequency_eV": 5.14, "highest_plasma_frequency_eV": 5.16, "resistivity_times_mean_free_path_along_best_axis_1e-16_ohm_m2": 9.91, "resistivity_times_mean_free_path_along_worst_axis_1e-16_ohm_m2": 10.2}, "structure": {"cell": {"a": 4.613, "c": 22.613}, "sites": [["Sc", "6c", 0, 0, 0.1256], ["Sc", "6c", 0, 0, 0.3757], ["Pd", "3a", 0, 0, 0], ["Pt", "3b", 0, 0, 0.5], ["Cu", "6c", 0, 0, 0.2509]], "relaxed_in": "r²SCAN", "starting_structure": "a calculated one from the Alexandria database"}, "ground_state": {"method": "r²SCAN", "program": "dft", "energy_above_hull_meV_per_atom": 3, "magnetic_order": "none"}, "notes_on_the_results": {"notes": ["The plasma frequency is 5.16 eV in the ab plane and 5.14 along c, with a root mean square of 5.15. On their own k-mesh, these sums have 0.65 states per eV and atom at the Fermi level.", "The resistivity times λ is 9.91 × 10⁻¹⁶ Ω m² in the ab plane and 10.2 along c, with a harmonic mean of 9.99."]}, "run_times": {"this_property": ["r²SCAN single point with band energies, 2 runs (8 atoms, 392 k-points): 15 s (bands at 58 k-points) and 19 s (bands at 144 k-points) on 4 vCPUs (AMD EPYC).", "r²SCAN single point with band energies, 5 runs (8 atoms, 392 k-points): from 11 s (bands at 396 k-points) to 20 s (bands at 1,030 k-points) on 16 vCPUs (AMD EPYC), summing to 75 s.", "BoltzTraP2, band interpolation and Boltzmann transport, 4 runs (8 atoms, 6 bands): from 5 s (58 irreducible k-points) to 10 s (1,030 irreducible k-points) on 4 vCPUs (AMD EPYC), summing to 27 s.", "Together these used 24 vCPU-minutes."]}}